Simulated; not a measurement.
{"material": "amorphous Hf₅₄La₂₈Mg₁₈ oxide", "family": "amorphous high-κ oxides", "design": {"base": "Hf", "second": "La", "second_percent": 28, "third": "Mg", "third_percent": 18, "fourth": null, "fourth_percent": 0, "nitrogen": 0}, "nominal_atomic_percent": {"Hf": 20.15, "La": 10.45, "Mg": 6.72, "O": 62.69}, "method": "One cell of this glass, which learned potentials quenched from the melt and DFT then relaxed. One cell's values scatter about the glass's. Springs kept the hot anions from pairing. So fast a quench leaves more disorder than a real glass has, and the composition may really crystallise or unmix. VASP then calculated the cells in r²SCAN+rVV10 at one k-point, without spin. A cell counts as relaxed if no force is over 0.15 eV/Å. A learned potential proposes how the ions follow a strain or a field, and directions in which it slides are pinned. That can leave one cell's modulus a fifth too high. The moduli are Voigt's averages, an upper bound. Neighbours are counted within 1.32 times the cation's usual distance to its three nearest anions, and their means are over the cations. The mean bond length averages each kind of bond's median. The formation energy is from the elements' crystals and molecules, whose runs had their own cutoff and k-meshes, with no correction. The electrons' responses are plain r²SCAN's. The spectrum is of independent electrons on a finer mesh, with the empty bands raised by HSE06's shift. Tauc's line is fitted where α is 30,000 to 200,000 per cm, and no gap is given where it ends well below the cells' lowest transitions. The index is at 633 nm, from ε∞ in a finite field, with that spectrum's dispersion.", "check_against_measurements": {"summary": "Against measurements on dense films and bulk glasses of oxides and oxynitrides, this method's mean error, and its root-mean-square error in a change, were: density 1% low and 5% (45 cases); Young's modulus 18% low and 21% (29 cases); index 1% high and 3% (34 cases); dielectric constant κ 3% low and 37% (76 cases); Tauc gap 13% low and 23% (31 cases, and 1 with no value). Over amorphous materials of all sorts, they were 1% high and 2% for 50 bond lengths, and 1% high and 13% for 53 coordination numbers. No formation energy or thermal conductivity was compared.", "properties": {"density": {"bar": "met", "least_change_taken_as_resolved": "12%"}, "Young's modulus": {"bar": "missed, with an error in a change of 21% (23% among films), against a bar of 11% and 64% for predicting no change", "least_change_taken_as_resolved": "26%"}, "refractive index": {"bar": "missed, with an error in a change of 4.1% among films, against a bar of 3.5% and 19% for predicting no change", "least_change_taken_as_resolved": "7%"}, "dielectric constant κ": {"bar": "missed, with an error in a change of 37% (45% among films), against a bar of 15% and 90% for predicting no change", "least_change_taken_as_resolved": "57%"}, "Tauc gap": {"bar": "missed, with an error in a change of 23%, against a bar of 9% and 39% for predicting no change", "least_change_taken_as_resolved": "26%"}, "mean bond length": {"bar": "missed, with an error in a change of 2.7% among films, against a bar of 2% and 22% for predicting no change", "least_change_taken_as_resolved": "4%"}, "mean coordination number": {"bar": "missed, with an error in a change of 13% (15% among films), against a bar of 10% and 69% for predicting no change", "least_change_taken_as_resolved": "17%"}}}, "atoms_in_the_cell": {"Hf": 20, "La": 12, "Mg": 7, "O": 65}, "density_g_per_cm3": 7.405, "youngs_modulus_gpa": 93.279, "mean_coordination": 6.026, "mean_bond_length_angstrom": 2.226, "formation_energy_ev_per_atom": -3.614, "static_dielectric_constant": 21.589, "refractive_index": 2.015, "tauc_gap_ev": 5.484, "bulk_modulus_gpa": 111.566, "shear_modulus_gpa": 34.277, "electronic_dielectric_constant": 3.945, "hse06_gap_between_levels_at_gamma_ev": 5.574, "failures": [], "structure_from_the_learned_potential": {"cubic_cell_side_angstrom": 11.337, "positions_angstrom": {"Hf": [[7.292, 0.044, 0.957], [1.879, 10.036, 2.278], [7.19, 3.304, 8.891], [4.041, 8.013, 7.855], [5.339, 11.066, 9.096], [7.083, 6.36, 8.178], [1.425, 9.337, 9.072], [7.466, 8.667, 10.572], [3.084, 4.172, 1.296], [0.28, 7.558, 6.194], [3.521, 10.349, 5.556], [9.809, 4.571, 7.319], [9.959, 1.831, 8.859], [10.066, 10.682, 6.867], [10.396, 1.822, 4.867], [4.187, 4.451, 6.553], [8.077, 2.586, 2.877], [4.39, 2.497, 9.851], [9.921, 6.885, 9.724], [3.437, 6.919, 3.795]], "La": [[8.709, 5.891, 4.291], [9.469, 9.491, 3.397], [6.801, 5.962, 1.227], [10.803, 10.858, 11.192], [10.242, 3.432, 0.546], [1.797, 5.341, 9.157], [1.727, 1.73, 7.825], [0.85, 4.518, 4.039], [3.909, 8.102, 0.098], [0.517, 6.931, 1.314], [6.431, 1.054, 5.903], [5.879, 9.088, 3.181]], "Mg": [[7.138, 9.324, 7.436], [2.801, 0.327, 0.02], [5.199, 3.907, 3.688], [6.214, 2.92, 0.74], [1.51, 1.908, 2.454], [2.989, 2.211, 4.934], [4.54, 0.907, 2.694]], "O": [[8.246, 10.279, 6.225], [8.366, 5.9, 6.612], [2.386, 3.733, 6.066], [2.445, 5.527, 2.682], [8.82, 7.243, 11.324], [3.389, 2.511, 3.02], [8.81, 1.274, 1.277], [8.403, 7.925, 8.694], [5.902, 1.771, 8.357], [11.059, 1.765, 10.52], [4.215, 8.484, 4.875], [0.983, 2.079, 4.328], [4.956, 11.24, 4.377], [2.483, 8.116, 2.16], [11.212, 3.541, 8.406], [3.328, 2.417, 0.177], [7.521, 10.591, 2.785], [10.643, 5.848, 2.788], [8.323, 1.686, 4.674], [0.878, 11.207, 8.945], [10.155, 7.823, 5.019], [8.527, 2.493, 10.087], [8.644, 10.07, 0.204], [5.324, 10.524, 7.105], [6.131, 9.262, 0.642], [4.925, 7.127, 2.306], [11.164, 5.617, 10.699], [8.588, 5.152, 9.113], [1.658, 6.826, 4.979], [3.516, 0.696, 9.451], [10.437, 11.132, 4.815], [10.337, 4.033, 5.499], [3.334, 3.527, 8.557], [3.72, 10.783, 1.654], [5.872, 0.896, 10.93], [11.283, 9.268, 1.9], [5.871, 3.747, 10.384], [0.02, 9.187, 7.291], [1.104, 3.587, 1.594], [6.308, 1.646, 2.225], [5.974, 7.749, 7.273], [2.845, 5.582, 11.246], [6.03, 4.664, 7.744], [10.073, 2.887, 3.052], [2.031, 9.75, 11.017], [11.167, 8.449, 9.967], [5.088, 4.312, 1.704], [7.949, 3.927, 1.194], [4.441, 9.29, 9.433], [3.491, 6.138, 7.459], [1.188, 0.405, 1.344], [8.612, 2.895, 7.478], [2.571, 7.585, 9.331], [9.503, 11.254, 8.712], [7.76, 7.607, 3.078], [4.423, 5.436, 4.775], [2.627, 9.227, 7.168], [10.763, 1.32, 6.869], [7.172, 4.221, 3.692], [7.055, 10.114, 9.245], [2.994, 0.799, 6.27], [2.085, 10.352, 4.183], [11.082, 6.285, 7.704], [4.969, 2.858, 5.424], [6.249, 6.976, 10.172]]}}, "structure_relaxed_by_dft": {"cubic_cell_side_angstrom": 11.307, "positions_angstrom": {"Hf": [[7.309, 0.281, 1.176], [1.918, 9.933, 2.069], [7.14, 3.174, 8.765], [3.952, 7.851, 7.382], [5.088, 10.943, 8.542], [7.035, 6.302, 8.283], [1.537, 9.221, 9.043], [7.368, 8.719, 10.576], [3.086, 4.139, 1.311], [0.497, 7.708, 6.283], [3.312, 10.255, 5.363], [9.86, 4.659, 7.402], [9.92, 1.83, 8.844], [10.001, 10.634, 6.817], [10.443, 1.88, 4.94], [4.242, 4.21, 6.553], [8.177, 2.894, 2.998], [4.486, 2.4, 10.019], [9.896, 6.943, 9.755], [3.46, 6.77, 3.851]], "La": [[8.827, 6.111, 4.453], [9.51, 9.509, 3.362], [6.904, 6.082, 1.439], [10.715, 10.721, 11.087], [10.273, 3.479, 0.486], [1.837, 5.22, 9.115], [1.79, 1.746, 7.903], [0.88, 4.471, 4.059], [3.917, 7.88, 11.207], [0.637, 6.861, 1.331], [6.472, 0.764, 5.264], [5.734, 9.069, 3.098]], "Mg": [[7.213, 9.172, 7.452], [2.543, 0.235, 11.09], [5.29, 3.786, 3.635], [6.406, 3.096, 0.749], [1.436, 1.86, 2.355], [3.003, 2.053, 4.871], [4.505, 1.071, 2.315]], "O": [[8.137, 10.289, 6.226], [8.41, 5.974, 6.707], [2.412, 3.497, 6.132], [2.426, 5.509, 2.667], [8.759, 7.364, 0.031], [3.329, 2.558, 2.924], [8.787, 1.466, 1.456], [8.338, 7.983, 8.731], [5.913, 1.618, 8.432], [10.997, 1.717, 10.493], [4.162, 8.305, 5.1], [1.023, 1.988, 4.278], [4.618, 11.157, 4.063], [2.682, 8.06, 2.196], [11.25, 3.546, 8.47], [3.082, 2.465, 0.089], [7.38, 10.713, 2.989], [10.657, 5.959, 2.912], [8.39, 1.911, 4.759], [1.214, 11.154, 9.33], [10.27, 8.121, 5.164], [8.452, 2.443, 10.071], [8.426, 10.226, 0.235], [5.197, 10.378, 6.671], [5.993, 9.007, 0.709], [5.029, 6.967, 2.514], [11.125, 5.639, 10.702], [8.64, 5.224, 9.156], [1.668, 6.723, 5.002], [3.626, 0.669, 9.461], [10.322, 11.175, 4.808], [10.395, 4.094, 5.585], [3.487, 3.412, 8.579], [3.616, 10.881, 1.463], [5.785, 1.264, 0.202], [11.258, 9.163, 1.818], [5.945, 3.771, 10.29], [11.28, 9.282, 7.499], [1.065, 3.622, 1.587], [6.337, 1.959, 2.68], [5.964, 7.672, 7.275], [2.819, 5.625, 11.251], [6.086, 4.605, 7.657], [10.174, 3.01, 3.137], [2.09, 9.402, 11.106], [11.161, 8.475, 10.001], [5.098, 4.296, 1.643], [8.063, 4.072, 1.22], [3.951, 9.305, 8.939], [3.515, 5.951, 7.314], [1.062, 0.344, 1.239], [8.705, 2.952, 7.494], [2.505, 7.397, 9.086], [9.521, 11.193, 8.714], [7.791, 7.772, 3.173], [4.36, 5.21, 4.752], [2.281, 8.934, 6.822], [10.827, 1.263, 6.922], [7.232, 4.564, 3.666], [6.688, 10.036, 9.182], [2.878, 0.632, 6.299], [1.891, 10.197, 4.026], [11.145, 6.366, 7.72], [5.006, 2.662, 5.369], [6.179, 7.004, 10.129]]}}, "run_times": ["melt and quench on the learned potential PET-MAD-S 1.6 (with VASP's single points, to correct its pressure), 6 runs (97 to 104 atoms): 7,491 to 9,339 s each on 4 vCPUs (AMD EPYC).", "r²SCAN+rVV10 relaxation in VASP, 6 runs (97 to 104 atoms): 344 to 1,194 s each on 16 vCPUs (AMD EPYC, Intel Xeon).", "r²SCAN response to a field in VASP, 4 runs (97 to 104 atoms): 2,449 to 3,075 s each on 16 vCPUs (AMD EPYC).", "r²SCAN+rVV10 force constants in VASP, 4 runs (97 to 104 atoms): 813 to 1,900 s each on 16 vCPUs (AMD EPYC, Intel Xeon).", "r²SCAN+rVV10 elastic constants in VASP, 6 runs (97 to 104 atoms): 991 to 3,153 s each on 16 vCPUs (AMD EPYC, Intel Xeon).", "HSE06 levels in VASP, 4 runs (97 to 104 atoms): 376 to 604 s each on 16 vCPUs (AMD EPYC).", "r²SCAN optical spectrum in VASP, 4 runs (97 to 104 atoms): 721 to 1,415 s each on 16 vCPUs (AMD EPYC, Intel Xeon)."]}